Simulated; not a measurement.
{"formula": "In3Se4", "space_group": "R-3m", "property": "lattice thermal conductivity", "of": {"temperature_K": 600}, "method": {"name": "the phonons' Boltzmann equation with three-phonon, four-phonon and isotope scattering but none by electrons, and wave-like tunnelling between branches, on forces from r²SCAN+rVV10", "program": "The DFT code, phono3py 4.13 and FourPhonon 1.3, with our own scripts for the force constants", "known_error": "In our tests near 300 K, some in PBEsol, crystals that were too anharmonic for this method or had imaginary modes came out at 0.3 to 4 times the measured value."}, "notes": ["The supercells' electrons are smeared by 0.2 eV, which weakens any anomaly that comes from the Fermi surface.", "Wavevectors q are in the reciprocal axes of the conventional cell."], "caution": "Some of these results are doubtful; see the notes after them.", "structure": {"cell": {"a": 3.997, "c": 38.235}, "sites": [["In", "3a", 0, 0, 0], ["In", "6c", 0, 0, 0.4264], ["Se", "6c", 0, 0, 0.1271], ["Se", "6c", 0, 0, 0.2906]], "relaxed_in": "r²SCAN+rVV10", "starting_structure": "a calculated one from the Materials Cloud three-dimensional crystals database, as copied in the data set Massive Atomic Diversity"}, "values": {"conductivity_W_per_m_K": null}, "ground_state": {"method": "r²SCAN+rVV10", "program": "dft", "energy_above_hull_meV_per_atom": 11, "magnetic_order": "none"}, "notes_on_the_results": {"notes": ["The conductivity isn't settled, since in displacements as large as thermal motion's at 600 K the cubic forces are 31.8% of the harmonic ones, and we trust force constants of the lattice at rest only up to 30%. The fitted force constants give no imaginary phonon.", "Its phonons' widths are on average 10.3% of their frequencies, where we trust this perturbation theory only up to 8%. Without four-phonon scattering, whose calculated rates are unsure once they are so high, the mean width would be 6.6%. Much of the heat would pass by tunnelling between modes, which this method overestimates in a crystal of weakly bound layers, chains or molecules. The solution itself came to 0.47 W/(m K), as a mean over directions. That and the figures below may be far off, and count as no values. In our tests, crystals that were too anharmonic mostly came out at 0.4 to 0.9 times their measured conductivities, but CuI at 4 times. The force constants were fitted to the forces in 114 randomly displaced supercells, without the long-range forces of Born charges, which need a gap.", "By direction, the solution came to 0.56 W/(m K) in the plane of a and b, and 0.29 along c. The lowest isn't settled, since much of it is tunnelling between modes, which this method overestimates across weakly bound layers or chains.", "In r²SCAN+rVV10 the crystal has no gap, or one of under 0.1 eV. Heat that electrons carry, which is most of a good metal's, is left out, and so is their scattering of phonons. In our test, InAs, InSb and black phosphorus, whose calculated gaps are under 0.1 eV, came within 13% of their measured conductivities. Cu, TiC and θ-TaN came within 15% of the lattice's part in published calculations that have that scattering, but W was 4 times as high. Al was about 2 to 3.5 times as high as published even without it. TiN, HfN, TaC and NbC, which were checked for their high values, were 4 to 9 times as high as published lattice parts.", "The heat capacity is 1.63 MJ/(m³ K). In displacements as large as classical thermal motion's, the cubic forces are 32% of the harmonic ones. The strongest bonds set that figure, which says little of a loosely held atom. Over all the modes, most of which carry little heat, the phonons' widths are on average 10.3% of their frequencies, and would be 6.6% without four-phonon scattering. Four-phonon collisions make 31% of the scattering of those that carry the heat.", "Half of the heat is carried by phonons below 45 cm⁻¹, and nine tenths below 127, in a spectrum that reaches 203. Half is carried by free paths of over 1.7 nm, in modes that hold 3.3% of the heat capacity. Half is carried by phonons that are faster than 1.5 km/s, and half by those that live longer than 1.1 ps. These medians follow whichever modes still carry the heat, so more scattering can raise them.", "By frequency, in steps of 20 cm⁻¹ from zero, the shares of the heat are 25, 19, 21, 16, 5, 3, 4, 2 and 2%, with 4% above 180. By branch, counted from the lowest at each wavevector, the first 6 carry 16, 15, 19, 8, 8 and 6%, and the other 15 together 27%.", "These are the 8 modes with the largest shares of the heat on this mesh of 1,521 wavevectors, each with its number of equivalent wavevectors, its frequency, speed and lifetime, and their joint share: branch 3 at q = (0, 0, 1/3), ×2, 8 cm⁻¹, 2.7 km/s, 150 ps, 7.0%; branch 1 at q = (1/13, 0, 2/3), ×6, 17 cm⁻¹, 1.6 km/s, 17 ps, 1.8%; branch 1 at q = (1/13, 0, 1/3), ×6, 13 cm⁻¹, 1.7 km/s, 9.6 ps, 1.5%; branch 1 at q = (0, 0, 1/3), ×2, 4 cm⁻¹, 1.4 km/s, 120 ps, 1.5%; branch 2 at q = (0, 0, 1/3), ×2, 4 cm⁻¹, 1.4 km/s, 120 ps, 1.5%; branch 3 at q = (0, 0, 2/3), ×2, 15 cm⁻¹, 2.4 km/s, 30 ps, 1.4%; branch 2 at q = (1/13, 0, 1/3), ×6, 16 cm⁻¹, 1.9 km/s, 6.0 ps, 1.3%; branch 3 at q = (1/13, 0, 0), ×6, 27 cm⁻¹, 3.1 km/s, 1.9 ps, 1.2%. The modes nearest Γ also stand for the longer waves that the mesh misses, so their shares, and those of the lowest frequencies, depend on the mesh. The four-phonon rates are sampled at random, so the lifetime and share of a mode that is scattered mostly that way can be far off.", "It would be 38% higher without four-phonon scattering, the same with one isotope of each element, and 2% lower by relaxation times, which treat every collision as resisting the flow. Tunnelling between modes gives 33% of it, or 0.16 W/(m K), which is left out of the shares of the heat above. Tunnelling isn't calculated again for any figure in grains, with one isotope or without four-phonon scattering. In grains of 100 nm, whose walls scatter every phonon, it is 0.44 W/(m K), or 94% as much.", "At 600 K its phonons are strongly damped. Heat then also shifts their frequencies, which is left out, and can change the value by a third or more.", "A separate calculation of its harmonic spectrum, by frozen waves, found no imaginary mode at its own wavevectors."]}, "run_times": {"this_property": ["Drawing of randomly displaced supercells: 1 s on 4 vCPUs (AMD EPYC).", "r²SCAN+rVV10 single point, 118 runs: from 13 s (21 atoms, 32 k-points) to 96 s (28 atoms, 24 k-points) on 16 vCPUs, summing to 55 min.", "phono3py and FourPhonon, phonon Boltzmann transport with three-phonon scattering and randomly sampled four-phonon processes, after a fit of force constants to given forces (7 atoms, 1,521 three-phonon q-points): 4.2 min on 16 vCPUs (AMD EPYC).", "Together these used 16 vCPU-hours."]}}